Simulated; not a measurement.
{"formula": "(Br5)(AsF6)", "space_group": "C2/c", "property": "band gap", "method": {"name": "HSE06, without phonons or spin–orbit coupling, but for the values that name the coupling", "program": "dft", "known_error": ""}, "notes": ["HSE06's band edges were sought on its k-mesh, at points where the ground state's bands lie at or near their edges, and where its own levels pointed to a narrower gap. So a place that symmetry doesn't fix is usually taken from those bands, and is only rough.", "Coordinates of k are in the reciprocal axes of the conventional cell."], "caution": "The crystal's structure or ground state is in some doubt; see the notes after the results.", "values": {"band_gap_eV": 2.68, "gap_type": "indirect", "valence_top_at": "zone-boundary point k = (1, 0, 0)", "conduction_bottom_at": "near k = (0, 0.67, 0)", "least_direct_gap_eV": 2.72, "least_direct_gap_at": "near k = (1, 0.2, 0)", "band_gap_with_spin_orbit_eV": 2.67}, "structure": {"cell": {"a": 12.84, "b": 8.815, "c": 10.636, "beta": 100.87}, "sites": [["As", "4e", 0, 0.3588, 0.25], ["Br", "4a", 0, 0, 0], ["Br", "8f", 0.0756, 0.2418, 0.924], ["Br", "8f", 0.1981, 0.1511, 0.8122], ["F", "8f", 0.0376, 0.3625, 0.4174], ["F", "8f", 0.0939, 0.2206, 0.2416], ["F", "8f", 0.0947, 0.502, 0.7403]], "relaxed_in": "r²SCAN+rVV10", "starting_structure": "a calculated one from the Open Quantum Materials Database"}, "ground_state": {"method": "r²SCAN+rVV10", "program": "dft", "energy_above_hull_meV_per_atom": 30, "band_gap_eV": 1.74, "magnetic_order": "none"}, "notes_on_the_results": {"notes": ["At their nearest, the two edges' k-points lie 0.24 Å⁻¹ apart.", "The gap with spin–orbit coupling is HSE06's, less the 0.01 eV that the coupling takes from the gap in r²SCAN on this structure.", "The remaining notes are on the crystal's structure and ground state.", "The crystal's relaxation moved far from the starting structure.", "The crystal lies 30 meV per atom above another structure of this formula, one built by analogy with a form of AsI₅F₆, in space group C2/c too but with its atoms arranged differently."]}, "run_times": {"this_property": ["HSE06 single point with band energies (24 atoms, 18 k-points, bands at 5 k-points): 28 s on 32 vCPUs (AMD EPYC).", "r²SCAN single point (24 atoms, 18 k-points): 12 s on 4 vCPUs (AMD EPYC).", "r²SCAN single point (24 atoms, 72 k-points): 11 s on 16 vCPUs (AMD EPYC).", "r²SCAN single point with band energies, 2 runs (24 atoms, 18 k-points): 8 s (bands at 16 k-points) and 15 s (bands at 52 k-points) on 16 vCPUs (AMD EPYC).", "r²SCAN+SOC single point with band energies (24 atoms, 18 k-points, with a search for the band edges over many further k-points): 20 s on 16 vCPUs (AMD EPYC).", "Together these used 30 vCPU-minutes.", "Of these, the runs added for a study of the band edges with spin–orbit coupling (methods run: r²SCAN, r²SCAN+SOC) used 15 vCPU-minutes.", "A calculation may also rest on runs that weren't added for it."]}}